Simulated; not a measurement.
{"formula": "Rb3Ag2FeCl9", "space_group": "P-3m1", "property": "magnetic ground state among collinear orders", "method": {"name": "r²SCAN+U+rVV10 (U = 2.5 eV on Fe)", "program": "dft", "known_error": "On oxides and halides with a U in our tests, it told rightly whether a magnet has a net moment or is an antiferromagnet in 158 of 184, missed measured ordered moments by 0.3 μB on average, and gave an order to 10 of 11 that really have none. Its competing phases and elements may have used any of our builds. Put on one zero, their energies agreed within 0.13 meV per atom in nine of ten, but about one magnetic run in fifty ended in another state."}, "notes": ["The moments are spins alone, and a site's is that within a sphere whose radius is about 0.4 of its atom's shortest bond.", "A label such as Cl1 counts that element's sites, in the structure's order.", "The polarisation is averaged over about 0.1 eV."], "caution": "Some of these results are doubtful; see the notes after them.", "values": {"magnetic_order": "ferromagnetic", "kind_of_order_is_decided_in_this_method": true, "net_moment_μB_per_formula_unit": 4.0, "magnetisation_T": 0.12, "site_moments_μB": {"Ag": -0.16, "Fe": 3.97, "Cl1": -0.1, "Cl2": 0.07}, "spin_polarisation_at_fermi_level_percent": 99, "whole_band_gap_of_the_insulating_spin_eV": 0.87, "list_of_orders": [{"order": "parallel spins", "energy_meV_per_magnetic_atom": 0}, {"order": "spins opposed in 2/3 of the Fe–Fe pairs at 7.12 Å and all at 8.76 Å", "energy_meV_per_magnetic_atom": 72}, {"order": "spins opposed in 2/3 of the Fe–Fe pairs at 7.12 Å and none at 8.76 Å", "energy_meV_per_magnetic_atom": 93}, {"order": "spins opposed in none of the Fe–Fe pairs at 7.12 Å and all at 8.76 Å", "energy_meV_per_magnetic_atom": 101}]}, "structure": {"cell": {"a": 7.122, "c": 8.756}, "sites": [["Rb", "1a", 0, 0, 0], ["Rb", "2d", "1/3", "2/3", 0.322], ["Ag", "2d", "1/3", "2/3", 0.8308], ["Fe", "1b", 0, 0, 0.5], ["Cl", "3e", 0.5, 0, 0], ["Cl", "6i", 0.1589, 0.8411, 0.6566]], "relaxed_in": "r²SCAN+U+rVV10 (U = 2.5 eV on Fe)", "starting_structure": "a calculated one from the Alexandria database"}, "ground_state": {"method": "r²SCAN+U+rVV10", "program": "dft", "energy_above_hull_meV_per_atom": 11}, "notes_on_the_results": {"notes": ["By their coarse meshes of k-points, the list's energies can be several meV off.", "The pairs that Cl bridges at over 140° are Ag–Cl–Fe at 5.03 Å (180°), all opposed; and Ag–Cl–Ag at 5.07 Å (180°), all parallel.", "This is the lowest state found from 11 collinear starts. The list's distances and energies, per Fe, are from rougher runs with fewer k-points, on the structure relaxed from parallel spins. With the two compared states relaxed and with the full k-points, the best other state lies 66 meV per Fe higher. The list leaves out the state without moments, which lies at +2849.", "The Fe ions lie on a symmetry axis and, by a rough count from the net moment, may have their d level partly filled. Uniform strains that split it led to no clearly lower state, but no run started from a Jahn–Teller distortion that alternates from ion to ion. So r²SCAN+U+rVV10 could have missed a gap that needs such a distortion, or an order of the orbitals or charges.", "The electrons with a U may settle in several states, and this is the lowest that a search found in this cell.", "It is a half-metal, with its gap in the minority spin.", "The crystal comes out as a metal with its U, which suits insulators: a U favours moments, and an order of charges or orbitals that would open a gap can be missed."]}}